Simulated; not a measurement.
{"material": "amorphous Ta₀.₉Zr₀.₁O₂.₄₅ on GaN", "family": "amorphous insulators on GaN and silicon carbide", "design": {"channel": "GaN", "host": "Ta", "guest": "Zr", "share": 0.1, "nitrogen": 0}, "what": "one cell of amorphous Ta₀.₉Zr₀.₁O₂.₄₅", "formula": "Ta26Zr3O71", "method": "Quenched from the melt with the learned potential PET-MAD, which also gave the vibrations, and relaxed with its cell in r²SCAN (our DFT code). The gap with vibrations is from one snapshot, so its difference from the gap at rest is noisy. A gap is at Γ. It passes over one filled level for every 20 anions, and up to as many empty ones that are spread over fewer than ten atoms. The optical permittivity is from r²SCAN in VASP.", "check_against_measurements": {"summary": "Barriers for holes were compared with 18 photoemission values from three groups, mostly of simple oxides on GaN. A change of insulator within one group's values was 0.63 eV off, against 1.03 eV for predicting no change, but among the metal oxides alone it was hardly better than predicting no change. Barriers for electrons failed the same check (1.6 eV off, no better than no change), and oxynitrides, the interface's own dipole and the other properties are unchecked.", "properties": {"barrier for holes": {"bar": "missed, with an error in a change of 0.63 eV, where 0.5 was allowed and predicting no change gives 1.03", "least_change_taken_as_resolved": "0.65 eV"}}, "failed": {"barrier for electrons": "an error in a change of 1.63 eV, against a bar of 0.50 and 1.60 for predicting no change"}}, "known_limit": "Against 12 measured cases on GaN and SiC, ten of this method's conduction edges were within about 0.8 eV, as often high as low. MgO's was about 3 eV too low, and that of an oxide of Al and Ti 1.5 eV too high. So a change in the barrier for electrons between insulators was no better than predicting none.", "caveats": ["By our own rule, a cell is partly crystallised if its cations' strongest Bragg peak is over half a perfect crystal's. Glassy ones have 0.15 to 0.4 of it, and some lie between.", "The hybrid's gaps of these glasses can miss those of real films by about 2 eV either way. Silica's is 9.9 eV against a measured 8.9 (Afanas'ev and Stesmans, 2000), and MgO's barriers on GaN are 2.3 eV for holes and 0.1 for electrons, against a measured 1.2 and 2.8 (Supardan and colleagues, 2019)."], "quench_ps": 13.8, "partly_crystallised": false, "density_g_cm3": 6.525, "optical_permittivity_zz": 3.761, "gap_ev": {"r2scan": 4.116, "hse06": 5.19, "dielectric_dependent_pbe0": 6.107, "dielectric_dependent_pbe0_with_vibrations": 5.822}, "cations": {"Ta": {"anions_around": 5.462, "median_bond_angstrom": 1.947}, "Zr": {"anions_around": 7.0, "median_bond_angstrom": 2.123}}, "largest_force_left_ev_angstrom": 0.021, "structure_from_learned_potential": {"lattice_angstrom": [[11.657, 0.0, 0.0], [0.0, 11.657, 0.0], [0.0, 0.0, 11.657]], "sites_fractional": [["O", 0.0665, 0.1922, 0.639], ["Ta", 0.8464, 0.7418, 0.243], ["Ta", 0.6191, 0.8827, 0.8527], ["Ta", 0.9894, 0.1113, 0.7514], ["O", 0.7533, 0.9491, 0.9462], ["O", 0.5171, 0.0132, 0.8026], ["O", 0.8483, 0.0931, 0.669], ["Ta", 0.7427, 0.0081, 0.5628], ["Ta", 0.93, 0.8207, 0.6771], ["O", 0.9593, 0.2581, 0.8355], ["O", 0.3921, 0.9923, 0.5889], ["O", 0.4554, 0.6149, 0.9057], ["Ta", 0.1349, 0.7024, 0.0793], ["Ta", 0.4939, 0.5354, 0.259], ["O", 0.636, 0.907, 0.4775], ["O", 0.7071, 0.5468, 0.0886], ["O", 0.3158, 0.3918, 0.5689], ["O", 0.0286, 0.5953, 0.0473], ["Ta", 0.3215, 0.4814, 0.7073], ["O", 0.4887, 0.7985, 0.797], ["Ta", 0.8147, 0.6439, 0.8279], ["Ta", 0.9485, 0.4392, 0.4959], ["O", 0.0849, 0.3527, 0.4713], ["O", 0.3582, 0.6548, 0.2599], ["O", 0.1335, 0.694, 0.243], ["O", 0.7901, 0.2516, 0.2181], ["O", 0.716, 0.82, 0.281], ["O", 0.9576, 0.8051, 0.3355], ["O", 0.8583, 0.8882, 0.5513], ["Ta", 0.6068, 0.5555, 0.9671], ["O", 0.1538, 0.0941, 0.8168], ["O", 0.8388, 0.5892, 0.2719], ["Zr", 0.7781, 0.4311, 0.223], ["O", 0.4341, 0.7866, 0.4562], ["O", 0.2827, 0.7741, 0.6724], ["O", 0.0205, 0.9487, 0.7166], ["O", 0.1254, 0.2681, 0.0822], ["Ta", 0.5452, 0.0317, 0.1198], ["O", 0.7039, 0.9121, 0.7181], ["O", 0.3612, 0.339, 0.0489], ["O", 0.0749, 0.8437, 0.0173], ["O", 0.1523, 0.3961, 0.704], ["Ta", 0.8287, 0.1087, 0.2611], ["O", 0.937, 0.5378, 0.8454], ["O", 0.8692, 0.7702, 0.0868], ["O", 0.682, 0.0553, 0.205], ["Ta", 0.3237, 0.8567, 0.5444], ["O", 0.8395, 0.3944, 0.3924], ["O", 0.3497, 0.1652, 0.9324], ["Ta", 0.3465, 0.7266, 0.821], ["O", 0.9158, 0.4047, 0.1095], ["O", 0.9964, 0.1657, 0.2964], ["O", 0.9737, 0.5882, 0.4628], ["O", 0.7048, 0.5227, 0.8403], ["O", 0.1921, 0.8652, 0.4569], ["O", 0.544, 0.9203, 0.0064], ["O", 0.6079, 0.1057, 0.5923], ["O", 0.4143, 0.6022, 0.6836], ["O", 0.2182, 0.5231, 0.1186], ["Ta", 0.0165, 0.4026, 0.7975], ["O", 0.2541, 0.2233, 0.2476], ["O", 0.3743, 0.3989, 0.8345], ["O", 0.2447, 0.583, 0.8178], ["O", 0.8934, 0.0029, 0.1443], ["O", 0.2727, 0.6929, 0.9931], ["Ta", 0.2801, 0.1922, 0.0848], ["Ta", 0.5664, 0.8231, 0.359], ["Ta", 0.8928, 0.9152, 0.0069], ["O", 0.5241, 0.2398, 0.7715], ["O", 0.2068, 0.182, 0.4526], ["Ta", 0.2437, 0.5547, 0.2947], ["O", 0.7956, 0.0784, 0.4201], ["O", 0.4729, 0.546, 0.0999], ["Ta", 0.212, 0.263, 0.5911], ["O", 0.3672, 0.4478, 0.319], ["Ta", 0.1569, 0.9766, 0.9206], ["O", 0.4055, 0.1039, 0.1518], ["O", 0.3245, 0.1835, 0.6676], ["Ta", 0.1227, 0.2556, 0.3291], ["O", 0.5729, 0.658, 0.3304], ["O", 0.1167, 0.4236, 0.9291], ["Ta", 0.0696, 0.4209, 0.0902], ["O", 0.2016, 0.6055, 0.44], ["O", 0.045, 0.7423, 0.6083], ["O", 0.2679, 0.8717, 0.8683], ["O", 0.6111, 0.4266, 0.2671], ["O", 0.5045, 0.9159, 0.2485], ["O", 0.9235, 0.4177, 0.6527], ["Zr", 0.3322, 0.5072, 0.9805], ["O", 0.1101, 0.415, 0.2641], ["O", 0.8198, 0.6804, 0.6773], ["O", 0.6797, 0.7252, 0.9056], ["Ta", 0.4812, 0.2636, 0.9254], ["Zr", 0.0794, 0.73, 0.4351], ["Ta", 0.4775, 0.1066, 0.6847], ["O", 0.5719, 0.1623, 0.0131], ["O", 0.2015, 0.0452, 0.0546], ["O", 0.9837, 0.0195, 0.9169], ["O", 0.903, 0.7917, 0.85], ["O", 0.5659, 0.4002, 0.9605]]}, "structure_after_r2scan": {"lattice_angstrom": [[11.933, 0.127, -0.405], [0.127, 11.705, 0.272], [-0.405, 0.272, 11.162]], "sites_fractional": [["O", 0.0366, 0.1843, 0.6377], ["Ta", 0.8485, 0.7412, 0.2583], ["Ta", 0.6155, 0.884, 0.8528], ["Ta", 0.9736, 0.1127, 0.7652], ["O", 0.7568, 0.9477, 0.9435], ["O", 0.5126, 0.02, 0.7814], ["O", 0.8318, 0.0929, 0.6875], ["Ta", 0.7303, 0.0153, 0.5654], ["Ta", 0.9395, 0.8222, 0.6851], ["O", 0.9596, 0.2596, 0.8505], ["O", 0.3947, 0.0138, 0.538], ["O", 0.4446, 0.6164, 0.8886], ["Ta", 0.1497, 0.6969, 0.0974], ["Ta", 0.5004, 0.5363, 0.259], ["O", 0.6368, 0.9176, 0.4686], ["O", 0.7064, 0.5338, 0.0692], ["O", 0.2885, 0.359, 0.5618], ["O", 0.0383, 0.6063, 0.0514], ["Ta", 0.3088, 0.4917, 0.6595], ["O", 0.478, 0.8093, 0.8072], ["Ta", 0.8121, 0.6446, 0.8297], ["Ta", 0.9546, 0.427, 0.5021], ["O", 0.0733, 0.3289, 0.464], ["O", 0.3578, 0.6455, 0.2708], ["O", 0.1415, 0.6707, 0.2693], ["O", 0.7918, 0.2555, 0.2027], ["O", 0.7225, 0.825, 0.2854], ["O", 0.9659, 0.7907, 0.3583], ["O", 0.856, 0.8987, 0.5626], ["Ta", 0.5972, 0.5505, 0.9431], ["O", 0.142, 0.1069, 0.8338], ["O", 0.825, 0.5905, 0.2797], ["Zr", 0.779, 0.4315, 0.2176], ["O", 0.4479, 0.79, 0.45], ["O", 0.3018, 0.7957, 0.6583], ["O", 0.0191, 0.9505, 0.7385], ["O", 0.1297, 0.2725, 0.114], ["Ta", 0.5531, 0.0483, 0.109], ["O", 0.6877, 0.9173, 0.7105], ["O", 0.3534, 0.3446, 0.0494], ["O", 0.0871, 0.844, 0.0394], ["O", 0.127, 0.3855, 0.697], ["Ta", 0.8356, 0.113, 0.262], ["O", 0.9252, 0.5299, 0.8593], ["O", 0.8761, 0.763, 0.0965], ["O", 0.6875, 0.0614, 0.1969], ["Ta", 0.3367, 0.8701, 0.5169], ["O", 0.8425, 0.3907, 0.3946], ["O", 0.3401, 0.1704, 0.9362], ["Ta", 0.3361, 0.7472, 0.8251], ["O", 0.9366, 0.4201, 0.134], ["O", 0.9964, 0.1603, 0.2863], ["O", 0.0007, 0.5706, 0.4663], ["O", 0.6925, 0.5362, 0.8163], ["O", 0.2037, 0.8529, 0.4274], ["O", 0.5513, 0.9317, 0.9996], ["O", 0.6046, 0.1192, 0.5775], ["O", 0.4395, 0.5396, 0.6289], ["O", 0.2291, 0.5261, 0.1284], ["Ta", 0.0104, 0.4012, 0.8022], ["O", 0.2692, 0.2061, 0.2736], ["O", 0.3449, 0.4046, 0.8181], ["O", 0.2558, 0.607, 0.7732], ["O", 0.8893, 0.9898, 0.1586], ["O", 0.2651, 0.6863, 0.9833], ["Ta", 0.2908, 0.1981, 0.1025], ["Ta", 0.5729, 0.8258, 0.3485], ["Ta", 0.894, 0.9105, 0.0157], ["O", 0.4943, 0.2524, 0.7421], ["O", 0.1833, 0.1543, 0.4639], ["Ta", 0.262, 0.5364, 0.3248], ["O", 0.7975, 0.0883, 0.4213], ["O", 0.4714, 0.5455, 0.0937], ["Ta", 0.1889, 0.2392, 0.6035], ["O", 0.3907, 0.4396, 0.3355], ["Ta", 0.1548, 0.984, 0.9401], ["O", 0.4276, 0.1266, 0.1652], ["O", 0.3052, 0.1526, 0.6796], ["Ta", 0.1256, 0.2436, 0.322], ["O", 0.578, 0.6638, 0.3168], ["O", 0.1263, 0.4336, 0.9346], ["Ta", 0.0833, 0.4323, 0.1021], ["O", 0.2322, 0.5822, 0.4852], ["O", 0.0561, 0.7478, 0.6195], ["O", 0.2608, 0.8837, 0.8763], ["O", 0.6205, 0.4318, 0.2719], ["O", 0.5052, 0.9182, 0.2298], ["O", 0.9066, 0.4205, 0.6582], ["Zr", 0.323, 0.5081, 0.9657], ["O", 0.1393, 0.4154, 0.2801], ["O", 0.8303, 0.6859, 0.6747], ["O", 0.6779, 0.7288, 0.9002], ["Ta", 0.4534, 0.2721, 0.8985], ["Zr", 0.0982, 0.7155, 0.4514], ["Ta", 0.4682, 0.1143, 0.6574], ["O", 0.5621, 0.1725, 0.9908], ["O", 0.2153, 0.0504, 0.0749], ["O", 0.9846, 0.0239, 0.9387], ["O", 0.9021, 0.7892, 0.8596], ["O", 0.547, 0.4032, 0.9385]]}, "run_times": ["r²SCAN and HSE06 on the channel's crystal in our DFT code (4 atoms): 11 s on 16 vCPUs (Intel Xeon).", "melt, quench and vibrations of the glass with PET-MAD, 6 runs (100 atoms): 765 to 1,054 s each on 4 vCPUs (Intel Xeon).", "r²SCAN relaxation of the glass in our DFT code, 6 runs (100 atoms): 142 to 385 s each on 16 vCPUs (AMD EPYC, Intel Xeon).", "levels of the glass in our DFT code, once with HSE06 and twice with dielectric-dependent PBE0, 6 runs (100 atoms): 244 to 753 s each on 16 vCPUs (AMD EPYC, Intel Xeon).", "melt and quench of the insulator on the channel with PET-MAD, 10 runs (277 atoms): 1,345 to 6,900 s each on 16 vCPUs (AMD EPYC).", "r²SCAN relaxation of the stack in our DFT code, 10 runs (367 atoms): 355 to 1,098 s each on 16 vCPUs (AMD EPYC, Intel Xeon)."]}